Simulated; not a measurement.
{"material": "Fm-3m HfN(100) on P4/mmm NbRu(101)", "family": "joints between two conductors", "design": {"substrate": "NbRu", "film": "HfN", "fit": 1}, "method": "One abrupt interface between two stoichiometric slabs in vacuum, at 0 K, with the film strained to the substrate. Each crystal was relaxed beforehand in r²SCAN+rVV10 in VASP. The learned potential PET-MAD ranked its faces and endings, and with D3 chose the arrangement, and but for a ferromagnet set the film's thinning and inner displacements and each slab's far face, which DFT holds as they are. r²SCAN+rVV10 in our DFT code (PAW, 480 eV, dipole correction) relaxed up to 6 Å on each side of the interface, and the same atoms of each slab alone, for up to three pairs of endings. The values are those of the pair with the highest work of separation less what its two cuts cost in the potential.", "check_against_measurements": {"summary": "The works were compared with published values for 30 pairs. The 6 pairs of solid elements, whose values rest on estimated surface energies, were 0.27 J/m² off (root mean square), but the 24 of a metal on a carbide, nitride or boride, mostly measured as liquid drops and then raised by 28% (the median by which the solid metals' calculated surface energies exceed their liquids' measured surface tensions), were 1.3 J/m² too high on average, and their differences hardly beat predicting none (1.15 against 1.26 J/m²). The work functions of 41 faces, nearly all of elements, were 0.31 eV off, and 0.11 eV too low on average. Works between other compounds, and the distance, are unchecked. About a fifth of the library was added after this comparison: most of its magnets, ordered alloys and semimetals, every crystal of over 24 atoms, and those with Pr, Nd or a noble gas.", "properties": {"work of separation": {"bar": "missed, with an error in a change of 1.18 J/m², against a bar of 0.45 and 1.44 for predicting no change", "least_change_taken_as_resolved": "1.45 J/m²"}, "contact potential": {"bar": "missed, with an error in a change of 0.41 eV, against a bar of 0.30 and 0.82 for predicting no change", "least_change_taken_as_resolved": "0.45 eV"}}}, "warnings": ["Nothing tests whether the two crystals would react, or whether this interface could be grown. Other faces, endings or oxygen contents can give very different values."], "substrate": {"formula": "NbRu", "space_group": "P4/mmm", "lattice_lengths_A": [3.039, 3.039, 3.399], "face": "(101)", "cells_in_the_ending": 1, "outer_planes_before_relaxing": "NbRu, NbRu at 2.3 Å", "bare_work_function_eV": 4.5}, "film": {"formula": "HfN", "space_group": "Fm-3m", "lattice_lengths_A": [4.514, 4.514, 4.514], "face": "(100)", "cells_in_the_ending": 1, "outer_planes_before_relaxing": "HfN, HfN at 2.3 Å", "bare_work_function_eV": 2.18}, "fit": "4 cells of HfN(100) on 3 of NbRu(101), with [001] along [10-1], in 41.6 Å² and 84 atoms; the film is strained by +1.0% and +1.0% in the plane and −0.1% along its normal", "values": {"work_of_separation_J_per_m2": 2.99, "shortest_distance_across_A": 2.25, "contact_potential_eV": -2.33}, "standard_errors": {}, "definitions": {"work_of_separation_J_per_m2": "The energy to part the interface into two relaxed slabs, with the film still strained.", "shortest_distance_across_A": "The shortest distance between an atom of the substrate and one of the film.", "contact_potential_eV": "The film's work function less the substrate's, on the bare faces that join."}, "search": ["the learned potential PET-MAD, with D3's dispersion, relaxed 32 placings, and has a work of separation of 3.26 J/m² for this one", "NbRu ends, before relaxing and in one cell of its face, in NbRu, NbRu at 2.3 Å", "HfN ends, before relaxing and in one cell of its face, in HfN, HfN at 2.3 Å"], "other_endings": [], "bonding": "shortest distance across 2.25 Å (N–Ru, the film's atom first); contacts within 1.17 times their covalent radii and 0.7 Å of both atoms' shortest: N–Ru 2.4 per nm² at 2.25 Å, N–Nb 4.8 per nm² at 2.33 Å, Hf–Ru 4.8 per nm² at 2.70 Å, Hf–Nb 7.2 per nm² at 2.91–2.95 Å", "structure": {"cell_A": [[0.0, 4.559, 0.0], [-9.116, 0.0, 0.0], [0.0, 0.0, 38.4]], "symbols": "Nb Ru Nb Ru Nb Ru Nb Ru Nb Ru Nb Ru Nb Ru Nb Ru Nb Ru Nb Ru Nb Ru Nb Ru Nb Ru Nb Ru Nb Ru Nb Ru Nb Ru Nb Ru Hf N Hf N Hf N Hf N Hf N Hf N Hf N Hf N Hf N Hf N Hf N Hf N Hf N Hf N Hf N Hf N Hf N Hf N Hf N Hf N Hf N Hf N Hf N Hf N", "substrate_atoms": 36, "positions_from_the_learned_potential_A": [[-6.08, 3.11, 6.61], [-4.55, 0.83, 6.84], [-6.08, 0.82, 8.91], [-4.56, 3.11, 8.83], [-6.08, 3.04, 11.16], [-4.56, 0.76, 11.16], [-6.05, 0.77, 13.51], [-4.56, 3.12, 13.32], [-6.0, 2.5, 15.83], [-4.56, 0.15, 16.12], [-6.33, 0.18, 18.2], [-4.56, 2.46, 18.33], [-3.04, 3.11, 6.61], [-1.51, 0.83, 6.84], [-3.04, 0.82, 8.91], [-1.52, 3.11, 8.83], [-3.04, 3.04, 11.16], [-1.52, 0.76, 11.16], [-3.07, 0.76, 13.5], [-1.59, 3.01, 13.27], [-3.12, 2.5, 15.82], [-1.79, 0.2, 15.61], [-2.79, 0.18, 18.2], [-1.46, 2.47, 17.73], [-9.12, 3.11, 6.61], [-7.59, 0.83, 6.84], [-9.11, 0.82, 8.91], [-7.6, 3.11, 8.83], [0.0, 3.04, 11.16], [-7.6, 0.76, 11.16], [-0.0, 0.65, 13.51], [-7.53, 3.01, 13.27], [-9.12, 2.57, 15.36], [-7.33, 0.2, 15.61], [-9.11, 0.2, 17.27], [-7.66, 2.47, 17.73], [-9.11, 2.46, 31.6], [-9.11, 0.19, 31.79], [-9.11, 0.19, 29.45], [-9.11, 2.46, 29.47], [-9.11, 2.46, 27.2], [-9.11, 0.19, 27.2], [-9.12, 0.18, 24.96], [-9.11, 2.46, 24.96], [-0.0, 2.46, 22.7], [-9.11, 0.18, 22.61], [-0.0, 0.17, 20.14], [-9.11, 2.46, 20.59], [-4.55, 2.46, 31.6], [-4.55, 0.19, 31.79], [-4.55, 0.19, 29.45], [-4.55, 2.46, 29.47], [-4.56, 2.46, 27.2], [-4.56, 0.19, 27.2], [-4.56, 0.18, 24.96], [-4.55, 2.46, 24.96], [-4.56, 2.46, 22.75], [-4.56, 0.18, 22.69], [-4.56, 0.18, 20.48], [-4.56, 2.46, 20.57], [-2.27, 0.19, 31.6], [-2.27, 2.46, 31.79], [-2.27, 2.46, 29.45], [-2.27, 0.18, 29.47], [-2.28, 0.19, 27.2], [-2.28, 2.46, 27.2], [-2.27, 2.46, 24.96], [-2.28, 0.18, 24.95], [-2.25, 0.18, 22.7], [-2.28, 2.46, 22.64], [-2.28, 2.46, 20.32], [-2.29, 0.18, 20.45], [-6.83, 0.19, 31.6], [-6.83, 2.46, 31.79], [-6.83, 2.46, 29.45], [-6.83, 0.18, 29.47], [-6.83, 0.19, 27.2], [-6.83, 2.46, 27.2], [-6.85, 2.46, 24.96], [-6.83, 0.18, 24.95], [-6.87, 0.18, 22.7], [-6.84, 2.46, 22.64], [-6.83, 2.46, 20.33], [-6.82, 0.18, 20.46]], "relaxed_positions_A": [[-6.08, 3.11, 6.61], [-4.55, 0.83, 6.84], [-6.08, 0.82, 8.91], [-4.56, 3.11, 8.83], [-6.08, 3.04, 11.16], [-4.56, 0.76, 11.16], [-6.05, 0.76, 13.51], [-4.56, 3.09, 13.28], [-5.98, 2.49, 15.79], [-4.56, 0.18, 16.14], [-6.34, 0.15, 18.2], [-4.56, 2.45, 18.33], [-3.04, 3.11, 6.61], [-1.51, 0.83, 6.84], [-3.04, 0.82, 8.91], [-1.52, 3.11, 8.83], [-3.04, 3.04, 11.16], [-1.52, 0.76, 11.16], [-3.07, 0.75, 13.51], [-1.55, 3.04, 13.24], [-3.14, 2.49, 15.79], [-1.81, 0.2, 15.63], [-2.78, 0.15, 18.19], [-1.46, 2.42, 17.75], [-9.12, 3.11, 6.61], [-7.59, 0.83, 6.84], [-9.11, 0.82, 8.91], [-7.6, 3.11, 8.83], [0.0, 3.04, 11.16], [-7.6, 0.76, 11.16], [-0.0, 0.71, 13.57], [-7.56, 3.04, 13.23], [-9.12, 2.55, 15.42], [-7.31, 0.2, 15.63], [-9.11, 0.14, 17.23], [-7.66, 2.42, 17.76], [-9.11, 2.44, 31.61], [-9.11, 0.16, 31.8], [-9.11, 0.16, 29.46], [-9.11, 2.44, 29.48], [-9.11, 2.44, 27.21], [-9.11, 0.16, 27.21], [-9.12, 0.16, 24.97], [-9.11, 2.44, 25.01], [0.0, 2.44, 22.73], [-9.12, 0.16, 22.61], [0.0, 0.16, 20.18], [-9.12, 2.44, 20.62], [-4.55, 2.44, 31.61], [-4.55, 0.16, 31.8], [-4.55, 0.16, 29.46], [-4.55, 2.44, 29.48], [-4.56, 2.44, 27.21], [-4.56, 0.16, 27.21], [-4.56, 0.16, 24.96], [-4.56, 2.44, 24.99], [-4.56, 2.44, 22.76], [-4.56, 0.16, 22.68], [-4.56, 0.16, 20.49], [-4.56, 2.44, 20.58], [-2.27, 0.16, 31.61], [-2.27, 2.44, 31.8], [-2.28, 2.44, 29.46], [-2.28, 0.16, 29.48], [-2.28, 0.16, 27.21], [-2.28, 2.44, 27.21], [-2.27, 2.44, 24.97], [-2.28, 0.16, 24.99], [-2.25, 0.16, 22.72], [-2.28, 2.44, 22.64], [-2.26, 2.44, 20.33], [-2.31, 0.16, 20.47], [-6.83, 0.16, 31.61], [-6.83, 2.44, 31.8], [-6.83, 2.44, 29.46], [-6.83, 0.16, 29.48], [-6.84, 0.16, 27.21], [-6.84, 2.44, 27.21], [-6.85, 2.44, 24.97], [-6.84, 0.16, 24.99], [-6.87, 0.16, 22.72], [-6.84, 2.44, 22.64], [-6.85, 2.44, 20.33], [-6.81, 0.16, 20.47]], "largest_force_eV_per_A": 0.075}, "run_times": ["structure search with the learned potential PET-MAD and D3 (84 atoms): 127 s on 16 vCPUs (AMD EPYC).", "r²SCAN+rVV10 relaxation of a slab in our DFT code, 3 runs (36 to 84 atoms): 36 to 372 s each on 16 vCPUs (AMD EPYC).", "r²SCAN+rVV10 single point of a slab in our DFT code, 3 runs (36 to 84 atoms): 37 to 198 s each on 16 vCPUs (AMD EPYC)."]}